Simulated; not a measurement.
{"formula": "MnCu5In2", "space_group": "P4/mmm", "property": "magnetic ground state among collinear orders", "method": {"name": "r²SCAN", "program": "dft", "known_error": "On metals of V to Ni other than oxides and halides in our tests, it told rightly whether a magnet has a net moment or is an antiferromagnet in 82 of 96, made strong magnets' net moments 14% too large on average, and gave moments to 13 of 22 that have no magnetic order. Its competing phases and elements may have used any of our builds. Put on one zero, their energies agreed within 0.13 meV per atom in nine of ten, but about one magnetic run in fifty ended in another state."}, "notes": ["The moments are spins alone, and a site's is that within a sphere whose radius is about 0.4 of its atom's shortest bond.", "Plain r²SCAN's moments in the antiferromagnetic metals that we tested were about right where the measured ones are large, but 1 to 2 μB too high where those are about 2 μB or less. Plain r²SCAN also gives moments, small or large, to many metals that have no magnetic order."], "caution": "Some of these results are doubtful; see the notes after them.", "values": {"magnetic_order": "antiferromagnetic", "kind_of_order_is_decided_in_this_method": true, "net_moment_μB_per_formula_unit": 0.0, "site_moments_μB": {"Mn": [3.96, -3.96]}, "list_of_orders": [{"order": "parallel spins", "energy_meV_per_magnetic_atom": 0}, {"order": "the ground state's order (spins opposed in none of the Mn–Mn pairs at 4.38 Å and all at 5.95 Å)", "energy_meV_per_magnetic_atom": 23}, {"order": "spins opposed in none of the Mn–Mn pairs at 4.38 Å and half at 5.95 Å", "energy_meV_per_magnetic_atom": 28}, {"order": "spins opposed in half of the Mn–Mn pairs at 4.38 Å and none at 5.95 Å", "energy_meV_per_magnetic_atom": 54}, {"order": "spins opposed in all of the Mn–Mn pairs at 4.38 Å and none at 5.95 Å", "energy_meV_per_magnetic_atom": 93}]}, "structure": {"cell": {"a": 4.362, "c": 6.008}, "sites": [["Mn", "1a", 0, 0, 0], ["Cu", "1d", 0.5, 0.5, 0.5], ["Cu", "4i", 0, 0.5, 0.2564], ["In", "1b", 0, 0, 0.5], ["In", "1c", 0.5, 0.5, 0]], "relaxed_in": "r²SCAN", "starting_structure": "a calculated one from the Open Quantum Materials Database"}, "ground_state": {"method": "r²SCAN", "program": "dft", "energy_above_hull_meV_per_atom": 54}, "notes_on_the_results": {"notes": ["By their coarse meshes of k-points, the list's energies can be several meV off.", "Spins are parallel out to 4.36 Å, and opposed in all of the Mn–Mn pairs at 6.01 Å and in none at 6.17 Å. The spins form alternating (001) layers, 6.0 Å apart.", "This is the lowest state found from seven collinear starts. The list's distances and energies, per Mn, are from rougher runs with fewer k-points, on the structure relaxed from parallel spins. With the two compared states relaxed and with the full k-points, this state lies 16.6 meV per Mn below parallel spins. The list leaves out further states, from +131 up.", "This order ends lower than in the list, after a relaxation that strains the crystal by up to 1.0%."]}}